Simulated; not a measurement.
{"formula": "BaAg2Sn2", "space_group": "C2/m", "property": "Bader charges", "method": {"name": "r²SCAN, with Bader's analysis of the density", "program": "our DFT code", "known_error": "In our tests on over 100 crystals, our DFT code's and VASP's mean charges of an element differed by 0.01 e in the median, and by about 0.3 e at most, in perchlorates, where our DFT code's match a calculation with all the electrons."}, "notes": ["A Bader charge is not an oxidation state: in a salt it's usually smaller, and in an alloy it also counts how the atoms share the space.", "Our own script averages the atoms' charges, and gives any maximum of the density on a bond between two like atoms of a non-metal or metalloid to those atoms.", "Electrons between the atoms, as in an electride, count as an atom's unless the density has a maximum there.", "The values leave out spin–orbit coupling."], "structure": {"cell": {"a": 6.858, "b": 6.859, "c": 6.676, "beta": 120.55}, "sites": [["Ba", "2a", 0, 0, 0], ["Ag", "4h", 0, 0.2427, 0.5], ["Sn", "4i", 0.3792, 0, 0.7484]], "relaxed_in": "r²SCAN", "starting_structure": "a calculated one from the Alexandria database"}, "values": {"mean_charges_e": {"Ba": 1.29, "Ag": -0.39, "Sn": -0.26}, "mean_basin_volumes_Å3": {"Ba": 28.2, "Ag": 24.2, "Sn": 29.3}}, "ground_state": {"method": "r²SCAN", "program": "our DFT code", "energy_above_hull_meV_per_atom": 0, "magnetic_order": "none"}, "run_times": {"this_property": ["Our DFT code, r²SCAN single point with Bader charges (5 atoms, 600 k-points): 29 s on 4 vCPUs (AMD EPYC)."]}}